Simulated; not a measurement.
{"formula": "KLiRuCl6", "space_group": "P-31c", "property": "refractive index and optical absorption", "method": {"name": "r²SCAN+rVV10 by independent particles, moved to HSE06's gap, without excitons, local fields, phonons or spin–orbit coupling", "program": "dft", "known_error": "We have no test on magnets, and in our tests on 54 other crystals with direct gaps over 1.2 eV, it missed the refractive index measured below the gap by 3% on average."}, "notes": ["The onsets share the error of HSE06's gap. In our one test on a magnet of a 4d or 5d metal HSE06's gap was about 2 eV wider than the measured one, and in 44 magnetic insulators of 3d metals it missed by 0.7 eV on average.", "Coordinates of k are in the reciprocal axes of the conventional cell.", "The remaining notes are on the crystal's structure and ground state.", "Without a U, the gap in r²SCAN+rVV10 of a compound with moments on an open d shell can be several times too narrow.", "r²SCAN+rVV10 can choose the wrong magnetic order, or give one to a crystal that really has none."], "caution": "The crystal's structure or ground state is in some doubt; see the notes after the results.", "structure": {"cell": {"a": 6.316, "c": 13.434}, "sites": [["K", "2b", 0, 0, 0], ["Li", "2c", "1/3", "2/3", 0.25], ["Ru", "2d", "2/3", "1/3", 0.25], ["Cl", "12i", 0.0205, 0.3787, 0.6491]], "relaxed_in": "r²SCAN+rVV10", "starting_structure": "a calculated one from the Alexandria database"}, "values": {"refractive_index_at_long_wavelengths": 1.95, "electronic_permittivity": 3.8, "refractive_index_at_589_nm": 1.44, "refractive_index_at_589_nm_by_polarisation": {"across c": 1.34, "along c": 1.64}, "birefringence_at_long_wavelengths": 0.062, "birefringence_at_589_nm": 0.3, "abbe_number": null, "onset_of_direct_absorption_at_1_per_μm_eV": 1.79, "onset_above_band_gap_eV": 0.01, "onset_of_direct_absorption_at_10_per_μm_eV": 1.84, "direct_absorption_at_589_nm_per_μm": 4.0, "efficiency_of_an_ideal_solar_cell_0.5_μm_thick_by_direct_absorption_percent": 13.1}, "ground_state": {"method": "r²SCAN+rVV10", "program": "dft", "energy_above_hull_meV_per_atom": 48, "magnetic_order": "ferromagnetic", "kind_of_order_is_decided_in_this_method": false}, "notes_on_the_results": {"notes": ["Every transition is moved up by 1.39 eV, which makes the least direct gap 1.79 eV, as in HSE06. That is also its band gap, to within 0.02 eV.", "The transition across r²SCAN+rVV10's least direct gap, at a point near k = (0.32, 0.3, 0.18), is weak: its Kane energy 2|p|²/m is 0.01 eV, as a mean over polarisations (0.02 across c and 0.00 along c). That is summed over the 2 transitions within about 0.03 eV of the lowest. The first transition at that point whose mean Kane energy is 1 eV or more lies 2.02 eV higher. But absorption is strong just above that gap, so the transition across the least direct gap doesn't describe the edge.", "The polarisations' onsets lie close together: their spread, from where one reaches 1 per μm to where all do, is 0.06 eV.", "Up to 9 eV, the mean ε₂, smoothed by 0.1 eV, has 5 peaks, of which the lowest in energy and the most prominent are 2.6 at 1.9 eV, 3.4 at 3.9 eV, 4.1 at 5.6 eV and 5.1 at 7.2 eV.", "Light of 589 nm lies above the direct gap, so the index there is the real part of a complex one, which we haven't tested and which can change fast with the wavelength. The mean index doesn't rise from 656 nm to 486, where it is 2.27 and 1.95, so it has no Abbe number.", "The mean indices, the absorption, its onsets and the efficiency are from n and k averaged over the three principal polarisations, whose permittivities are the eigenvalues of the complex tensor. The electronic permittivity is the mean of those eigenvalues in the static limit, and so needn't be the mean index squared. At 589 nm the three polarisations have indices of 1.34, 1.34 and 1.64, and coefficients 4πk/λ of 5.3, 5.3 and 1.5 per μm. Where the polarisations differ much, a real film or powder can be far from their mean, depending on its grains' size and orientation.", "Sunlight (AM1.5G) offers 20.2 mA/cm² above the band gap of 1.78 eV, of which a film 500 nm thick on a mirror, with no reflection at its front, absorbs 9.8. With only the radiative loss of a perfect absorber with that gap, a film's efficiency would be 13.1%. That is as uncertain as the absorption near the edge.", "The shift exceeds the gap that it corrects, so the strength of the absorption near the edge is uncertain. Where that absorption is strong, the index is uncertain too, even at long wavelengths. A first run for the transitions at the least direct gap, which isn't listed, settled in another electronic state. It was repeated from the ground state's saved density, and its time includes finding that density again. That density is from an SCF without the optical output, with a smearing of 0.05 eV, starting moments of up to 1.33 μB (the ground state's reach 1.33) and the setting algorithm: direct_min, after 3 other starts had missed the state. The listed iterations are the optical run's alone. In a magnet one shift for all transitions is crude, and those within an ion's own shell, which colour many such crystals, are missing.", "The remaining notes are on the crystal's structure and ground state.", "The magnetic order is undecided, since the lowest states are too close to rank with confidence.", "The ground state leaves out spin–orbit coupling, which is strong on Ru, and can change or remove the moments, and with them the order and any gap."]}, "run_times": {"this_property": ["HSE06 single point with band energies (18 atoms, 32 k-points, bands at 4 k-points, spin-polarised): 1.9 min on 16 vCPUs (Intel Xeon).", "r²SCAN+rVV10 single point with independent-particle optics (18 atoms, 96 k-points, 166 bands, k·p interpolation between the k-points, spin-polarised): 45 s on 16 vCPUs (Intel Xeon).", "r²SCAN+rVV10 single point with independent-particle optics (18 atoms, 96 k-points, 1 k-point for the optics, 33 empty bands, spin-polarised): 3.4 min on 16 vCPUs (Intel Xeon).", "Together these used 97 vCPU-minutes."]}}